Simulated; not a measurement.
{"formula": "Mg2Zn3SeS4", "space_group": "I-4m2", "property": "infrared spectrum", "method": {"name": "r²SCAN, from the harmonic vibrations at Γ and the Born charges", "program": "dft", "known_error": "In our tests of r²SCAN on 200 measured infrared and Raman lines of 41 crystals, half of the frequencies were within 1.6% and nine in ten within 7%, soft ones worst, but no intensity was compared with a measurement."}, "notes": ["By symmetry, the optical modes are 4A1, seen in Raman spectra alone; and 5B2 + 9E, seen in both Raman and infrared spectra.", "Only a few kinds of bond are examined in naming a mode's motion, so it may also stretch others.", "The lines are at their harmonic, transverse frequencies. Stability away from Γ wasn't calculated. Intensities are areas, averaged over directions and for a mole of the formula as it's written. A relative one has the largest as 100, and is null where symmetry forbids the line. Brackets give the direction of the field that is absorbed. Only the main shares of the kinetic energy are given.", "The remaining notes are on the crystal's structure and ground state.", "The gap in r²SCAN is typically 20 to 30% too narrow, by our tests."], "caution": "Some of these results are doubtful; see the notes after them.", "structure": {"cell": {"a": 3.917, "c": 27.898}, "sites": [["Mg", "4e", 0, 0, 0.1925], ["Zn", "2a", 0, 0, 0], ["Zn", "4e", 0, 0, 0.4066], ["Se", "2c", 0, 0.5, 0.25], ["S", "4f", 0, 0.5, 0.0467], ["S", "4f", 0, 0.5, 0.6403]], "relaxed_in": "r²SCAN", "starting_structure": "a calculated one, made by putting other elements into a structure from the Materials Project or the Crystallography Open Database and relaxing it with the learned potential PET-OMat"}, "values": {"infrared_active_lines": 14, "strongest_line_cm-1": 278, "its_intensity_km_per_mol": 721, "total_intensity_km_per_mol": 3028, "highest_polar_longitudinal_frequency_cm-1": 406, "lines": [{"frequency_cm-1": 60, "symmetry": "E (⊥ c)", "relative_intensity": 0, "raman_active": true, "kinetic_energy": "Se 48%, Zn 25%, Mg 16%"}, {"frequency_cm-1": 68, "symmetry": "E (⊥ c)", "relative_intensity": 0, "raman_active": true, "kinetic_energy": "Zn 58%, S 26%"}, {"frequency_cm-1": 90, "symmetry": "E (⊥ c)", "relative_intensity": 0, "raman_active": true, "kinetic_energy": "Zn 75%, S 18%"}, {"frequency_cm-1": 103, "symmetry": "E (⊥ c)", "relative_intensity": 0, "raman_active": true, "kinetic_energy": "S 35%, Mg 32%, Zn 31%"}, {"frequency_cm-1": 113, "symmetry": "B2 (∥ c)", "relative_intensity": 0, "raman_active": true, "kinetic_energy": "Se 46%, Zn 31%"}, {"frequency_cm-1": 118, "symmetry": "A1", "relative_intensity": null, "raman_active": true, "kinetic_energy": "Zn 66%, S 29%"}, {"frequency_cm-1": 183, "symmetry": "B2 (∥ c)", "relative_intensity": 1, "raman_active": true, "kinetic_energy": "Zn 81%"}, {"frequency_cm-1": 258, "symmetry": "A1", "relative_intensity": null, "raman_active": true, "kinetic_energy": "S 52%, Mg 29%, Zn 19%"}, {"frequency_cm-1": 260, "symmetry": "E (⊥ c)", "relative_intensity": 84, "raman_active": true, "kinetic_energy": "S 64%, Zn 26%", "motion": "stretches Zn–S"}, {"frequency_cm-1": 275, "symmetry": "B2 (∥ c)", "relative_intensity": 32, "raman_active": true, "kinetic_energy": "S 64%, Zn 24%", "motion": "stretches Zn–S"}, {"frequency_cm-1": 278, "symmetry": "E (⊥ c)", "relative_intensity": 100, "raman_active": true, "kinetic_energy": "S 61%, Zn 19%, Mg 15%", "motion": "stretches Zn–S"}, {"frequency_cm-1": 284, "symmetry": "E (⊥ c)", "relative_intensity": 35, "raman_active": true, "kinetic_energy": "Mg 57%, S 23%"}, {"frequency_cm-1": 286, "symmetry": "B2 (∥ c)", "relative_intensity": 69, "raman_active": true, "kinetic_energy": "S 55%, Mg 21%, Zn 17%", "motion": "stretches Zn–S"}, {"frequency_cm-1": 298, "symmetry": "E (⊥ c)", "relative_intensity": 4, "raman_active": true, "kinetic_energy": "S 83%, Zn 16%", "motion": "stretches Zn–S"}, {"frequency_cm-1": 319, "symmetry": "A1", "relative_intensity": null, "raman_active": true, "kinetic_energy": "S 86%", "motion": "stretches Zn–S"}, {"frequency_cm-1": 343, "symmetry": "E (⊥ c)", "relative_intensity": 52, "raman_active": true, "kinetic_energy": "S 50%, Mg 50%", "motion": "stretches Mg–S"}, {"frequency_cm-1": 372, "symmetry": "B2 (∥ c)", "relative_intensity": 41, "raman_active": true, "kinetic_energy": "Mg 56%, S 33%", "motion": "stretches Mg–S"}, {"frequency_cm-1": 401, "symmetry": "A1", "relative_intensity": null, "raman_active": true, "kinetic_energy": "Mg 66%, S 33%", "motion": "stretches Mg–S"}]}, "ground_state": {"method": "r²SCAN", "program": "dft", "energy_above_hull_meV_per_atom": 41, "magnetic_order": "none"}, "notes_on_the_results": {"notes": ["The second strongest line, at 260 cm⁻¹, is 84% as strong as the strongest, so a small error could make them change places.", "The Born charges, as means over directions and each element's atoms, are 1.95 for Mg, 1.97 for Zn, −1.91 for Se and −1.98 for S."]}, "run_times": {"this_property": ["r²SCAN DFPT Γ-point phonons, permittivity and Born charges with their ground state (10 atoms, 81 k-points, further k-points of its own for the field's response): 51 s on 4 vCPUs (AMD EPYC 9R45)."]}}